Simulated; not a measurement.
{"formula": "SrCu3Sb2", "space_group": "C2/m", "property": "plasma frequency and Fermi velocity", "method": {"name": "r²SCAN", "program": "The DFT code and BoltzTraP2 26.3.1", "known_error": "In our tests on 28 metals, its plasma frequencies missed the measured ones by 13% in the median and were mostly too high, most of all in the magnets Fe and FeSn, at 1.7 and 2.6 times the measured."}, "notes": ["BoltzTraP2 interpolated the bands from 686 irreducible k-points. The sums over the Fermi surface are at 300 K, without spin–orbit coupling. The plasma frequency is Drude's, unscreened. All electrons are taken to have one mean free path λ, which isn't calculated. Correlations that make electrons heavier are left out."], "values": {"plasma_frequency_eV": 3.18, "rms_fermi_velocity_1e5_m_per_s": 5.78, "resistivity_times_mean_free_path_1e-16_ohm_m2": 29.8, "lowest_plasma_frequency_eV": 1.92, "highest_plasma_frequency_eV": 3.91, "resistivity_times_mean_free_path_along_best_axis_1e-16_ohm_m2": 20.0, "resistivity_times_mean_free_path_along_worst_axis_1e-16_ohm_m2": 67.2}, "structure": {"cell": {"a": 16.313, "b": 4.291, "c": 7.954, "beta": 114.3}, "sites": [["Sr", "4i", 0.145, 0, 0.0708], ["Cu", "4i", 0.0363, 0, 0.3943], ["Cu", "4i", 0.3044, 0, 0.532], ["Cu", "4i", 0.4168, 0, 0.3895], ["Sb", "4i", 0.192, 0, 0.6864], ["Sb", "4i", 0.4777, 0, 0.79]], "relaxed_in": "r²SCAN", "starting_structure": "a calculated one from the Alexandria database"}, "ground_state": {"method": "r²SCAN", "program": "dft", "energy_above_hull_meV_per_atom": 37, "magnetic_order": "none"}, "notes_on_the_results": {"notes": ["The plasma frequency is 3.91 eV along b, 3.37 at 4° from c and 1.92 at 4° from the normal to the bc plane, with a root mean square of 3.18. On their own k-mesh, these sums have 0.25 states per eV and atom at the Fermi level.", "The resistivity times λ is 20.0 × 10⁻¹⁶ Ω m² along b, 27.9 at 6° from c and 67.2 at 6° from the normal to the bc plane, with a harmonic mean of 29.8."]}, "run_times": {"this_property": ["r²SCAN single point with band energies, 5 runs (12 atoms, 200 k-points): from 12 s (bands at 95 k-points) to 31 s (bands at 686 k-points) on 16 vCPUs (AMD EPYC), summing to 1.8 min.", "BoltzTraP2, band interpolation and Boltzmann transport, 3 runs (12 atoms, 4 bands): from 3 s (95 irreducible k-points) to 4 s (686 irreducible k-points) on 4 vCPUs (AMD EPYC), summing to 10 s.", "Together these used 29 vCPU-minutes."]}}